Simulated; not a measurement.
{"property": "adsorption energy beyond DFT", "adsorbate": "EtSH", "adsorbate_name": "ethanethiol", "adsorbate_formula": "C2H6S", "surface": "TiN(111), with a full layer of O in the places of the next N, and H on one O in three", "series": ["Adsorption of H2S and the thiols, RSH, on TiN(111), with a full layer of O in the places of the next N, and H on one O in three, changing the group R", "Adsorption of ethyl compounds, EtX, on TiN(111), with a full layer of O in the places of the next N, and H on one O in three, changing the head group X", "Adsorption of EtSH on the metals, nitrides and oxides that meet in selective deposition, changing the surface", "Adsorption of EtSH on TiN(111), changing how the surface is ended"], "definition": "The energy of the slab with one adsorbate, less those of the relaxed clean slab and the free adsorbate, so that a negative one means binding. It has no zero-point, thermal or spin–orbit term.", "slab": "The slab was cut from the bulk crystal, with 7 atomic layers, of which 4 are Ti. The lowest 3 are held at the bulk's places. A held layer of O covers its back. Its cell has 48 Ti, 36 N, 24 O and 4 H, and one adsorbate on one side, which is 1.08 per nm².", "structures": "A value beyond DFT is from single points on r²SCAN+rVV10's lattice and structures, and not at its own minimum. The structure with the adsorbate is the lowest found in which it stays whole, from poses that learned potentials proposed. No atom of it is within bonding distance of the surface. It accepts 1 hydrogen bond.", "methods": {"RPA": "Exact exchange and the RPA's correlation on PBEsol's orbitals, with PAW, cutoffs of 570 eV for the orbitals and 200 eV for the response, and the DFT code's own corrections for that cutoff and for the mesh. It takes the whole slab, without spin, in a cell 26 Å high, with a shifted 2×2 mesh, and the free adsorbate in a box. The slab has Fermi–Dirac smearing of 0.1 eV.", "the functionals": "Plane-wave PAW DFT, with a dipole correction and Gaussian smearing of 0.2 eV, extrapolated to none. r²SCAN+rVV10 relaxed the slabs at a cutoff of 570 eV with a shifted 2×2 mesh, and their energies are single points with a shifted 3×3 mesh. rev-vdW-DF2 and vdW-DF2 each relaxed the lowest structure and its references again, with no search of its own (so a looser form may be lower in it) and with the slab scaled to its own lattice, at 510 eV (570 for vdW-DF2). The free adsorbate is in a box, at Γ with 0.01 eV of smearing, relaxed from a conformer that the learned potential OrbMol chose. The DFT code's cutoffs are the middle of a smooth edge, and its single points have its search for lower electronic states. The slab's runs have no spin."}, "known_errors": {"beyond DFT": "This sort of face and adsorbate is unchecked against measurements. In tests of convergence alone, a finer mesh or a higher response cutoff moved the RPA by 0.01 eV (1%) on average.", "the functionals": "This sort of face wasn't checked against measurements. On others r²SCAN+rVV10 mostly bound small adsorbates too strongly, with mean errors of 23% for atoms, radicals and CO on bare metals, 31% for other molecules there and 41% on bare conducting compounds. Against the RPA on its own structures, on Cu, Ru, Mo and TiN, r²SCAN+rVV10 bound molecules more strongly by 0.42 eV on average (44%, in 38 cases), and atoms and radicals by 0.45 eV (12%, in 17). rev-vdW-DF2 did so by 21% and 13%. In 70 random cases, two searches that were at least as thorough as this one differed by over 0.05 eV in five (by up to 1.2 eV, or about 50%), and in a sixth only one of them found a minimum with the molecule whole. So a lower structure is missed in a few per cent or more. In 25 cases, 1.3 to 2 times the area moved the energy by 0.02 eV on average (1%), and 0.19 at most. On ten metallic faces two more held layers moved CO's and O's energies by 0.06 eV on average (2%), and by 0.13 at most."}, "notes": ["The full, ordered layer is an idealised ending."], "adsorption_energy_eV": {"RPA": -0.56, "r²SCAN+rVV10": -0.69, "rev-vdW-DF2": -0.64, "vdW-DF2": -0.59}, "agreement": "All the methods agree on the sign.", "structure": {"about": "In Å, from the slab's nearest atom, with z along the outward normal.", "cell_ang": [[10.347, 0.0, 0.0], [-5.174, 8.961, 0.0], [0.0, 0.0, 31.0]], "adsorbate": ["C 1.10 3.50 2.12", "C 1.22 2.00 1.90", "S -0.40 1.16 1.84", "H 2.10 3.95 2.22", "H 0.58 3.97 1.29", "H 0.55 3.73 3.04", "H 1.76 1.78 0.99", "H 1.74 1.52 2.73", "H -0.92 1.91 0.85"], "nearest_atoms_of_the_slab": ["H 0.00 0.00 0.00", "O 2.64 1.38 -1.08", "H 2.63 4.38 0.00", "O 0.06 2.87 -1.08", "O -2.52 1.39 -1.07", "O 0.06 -0.11 -0.98", "O 0.06 5.86 -1.08", "O 2.64 4.37 -0.97", "H -2.55 4.38 0.00", "Ti -1.63 2.81 -2.11", "Ti 0.96 1.44 -2.11", "Ti 0.84 4.37 -2.11", "O -2.53 4.37 -0.97", "Ti -1.74 -0.11 -2.10", "Ti 3.55 2.81 -2.10"]}, "run_times": ["the RPA on PBEsol's orbitals, in the DFT code, 2 runs (112 to 121 atoms): 184 to 193 s each on one H200.", "the RPA on PBEsol's orbitals, for the free adsorbate, in the DFT code (9 atoms): 20 s on one H200."]}